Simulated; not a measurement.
{"formula": "C13H9ClN2O4", "space_group": "P-1", "property": "electric field gradients and quadrupole couplings", "method": {"name": "r²SCAN+rVV10", "program": "dft", "known_error": "In our tests on 74 crystals, 83 quadrupole couplings of various elements lay typically 10% from the measured ones, and within 25% four times in five, though small ones can be far off."}, "notes": ["The gradients are for atoms at rest. Vzz is the tensor's principal value of largest size. A coupling is the size of eQVzz/h, for the isotope's tabulated quadrupole moment Q (Stone, IAEA, INDC(NDS)-0833, 2021). A site's number counts its element's sites in the structure's order.", "Our tests had no ²H, and no ¹⁴N in a molecule. Where water or a CH₃, NH₃ or NH₄ group turns, a measured coupling is an average, and can be far smaller.", "The remaining notes are on the crystal's structure and ground state.", "In a crystal of molecules, the gap in r²SCAN+rVV10 was typically 35 to 45% narrower than by G₀W₀ in our tests."], "caution": "Some of these results are doubtful; see the notes after them.", "structure": {"cell": {"a": 7.336, "b": 9.003, "c": 9.406, "alpha": 98.13, "beta": 105.37, "gamma": 103.6}, "sites": [["C", "2i", 0.0266, 0.2055, 0.1714], ["C", "2i", 0.0467, 0.3382, 0.2769], ["C", "2i", 0.0451, 0.5469, 0.7593], ["C", "2i", 0.09, 0.8186, 0.9784], ["C", "2i", 0.1594, 0.5727, 0.9083], ["C", "2i", 0.1807, 0.7056, 0.0141], ["C", "2i", 0.238, 0.9903, 0.5651], ["C", "2i", 0.2626, 0.8727, 0.4655], ["C", "2i", 0.2921, 0.1266, 0.8359], ["C", "2i", 0.3148, 0.0041, 0.7188], ["C", "2i", 0.3505, 0.559, 0.1327], ["C", "2i", 0.3648, 0.7705, 0.521], ["C", "2i", 0.4389, 0.7881, 0.6757], ["H", "2i", 0.0287, 0.4444, 0.6764], ["H", "2i", 0.1023, 0.1212, 0.2072], ["H", "2i", 0.1061, 0.9206, 0.0616], ["H", "2i", 0.1618, 0.0735, 0.5272], ["H", "2i", 0.2001, 0.8593, 0.3448], ["H", "2i", 0.2599, 0.3731, 0.9364], ["H", "2i", 0.3879, 0.6784, 0.4464], ["H", "2i", 0.4731, 0.9136, 0.884], ["H", "2i", 0.4844, 0.2885, 0.2707], ["O", "2i", 0.1776, 0.2036, 0.7866], ["O", "2i", 0.2978, 0.6987, 0.1519], ["O", "2i", 0.3897, 0.1405, 0.9709], ["O", "2i", 0.4535, 0.5224, 0.2368], ["N", "2i", 0.2667, 0.4858, 0.9846], ["N", "2i", 0.4138, 0.9039, 0.7683], ["Cl", "2i", 0.1954, 0.3623, 0.4609]], "relaxed_in": "r²SCAN+rVV10", "starting_structure": "a measured one from the Crystallography Open Database"}, "values": {"sites": {"C1": {"Vzz_1e21_V_per_m2": 1.61, "asymmetry": 0.17}, "C2": {"Vzz_1e21_V_per_m2": -3.18, "asymmetry": 0.81}, "C3": {"Vzz_1e21_V_per_m2": 1.68, "asymmetry": 0.49}, "C4": {"Vzz_1e21_V_per_m2": 2.12, "asymmetry": 0.13}, "C5": {"Vzz_1e21_V_per_m2": -2.56, "asymmetry": 0.14}, "C6": {"Vzz_1e21_V_per_m2": -3.21, "asymmetry": 0.88}, "C7": {"Vzz_1e21_V_per_m2": 3.41, "asymmetry": 0.2}, "C8": {"Vzz_1e21_V_per_m2": 4.39, "asymmetry": 0.05}, "C9": {"Vzz_1e21_V_per_m2": 3.13, "asymmetry": 0.16}, "C10": {"Vzz_1e21_V_per_m2": -3.2, "asymmetry": 0.77}, "C11": {"Vzz_1e21_V_per_m2": -2.58, "asymmetry": 0.07}, "C12": {"Vzz_1e21_V_per_m2": 3.44, "asymmetry": 0.22}, "C13": {"Vzz_1e21_V_per_m2": -3.72, "asymmetry": 0.83}, "H1": {"Vzz_1e21_V_per_m2": 2.88, "asymmetry": 0.07, "isotope": "2H", "quadrupole_coupling_size_MHz": 0.199, "highest_NQR_line_MHz": 0.153}, "H2": {"Vzz_1e21_V_per_m2": 2.95, "asymmetry": 0.09, "isotope": "2H", "quadrupole_coupling_size_MHz": 0.204, "highest_NQR_line_MHz": 0.158}, "H3": {"Vzz_1e21_V_per_m2": 2.99, "asymmetry": 0.08, "isotope": "2H", "quadrupole_coupling_size_MHz": 0.207, "highest_NQR_line_MHz": 0.159}, "H4": {"Vzz_1e21_V_per_m2": 2.84, "asymmetry": 0.03, "isotope": "2H", "quadrupole_coupling_size_MHz": 0.196, "highest_NQR_line_MHz": 0.148}, "H5": {"Vzz_1e21_V_per_m2": 2.83, "asymmetry": 0.04, "isotope": "2H", "quadrupole_coupling_size_MHz": 0.196, "highest_NQR_line_MHz": 0.149}, "H6": {"Vzz_1e21_V_per_m2": 2.68, "asymmetry": 0.14, "isotope": "2H", "quadrupole_coupling_size_MHz": 0.185, "highest_NQR_line_MHz": 0.146}, "H7": {"Vzz_1e21_V_per_m2": 2.74, "asymmetry": 0.05, "isotope": "2H", "quadrupole_coupling_size_MHz": 0.189, "highest_NQR_line_MHz": 0.144}, "H8": {"Vzz_1e21_V_per_m2": 2.38, "asymmetry": 0.11, "isotope": "2H", "quadrupole_coupling_size_MHz": 0.164, "highest_NQR_line_MHz": 0.128}, "H9": {"Vzz_1e21_V_per_m2": 2.61, "asymmetry": 0.07, "isotope": "2H", "quadrupole_coupling_size_MHz": 0.18, "highest_NQR_line_MHz": 0.138}, "O1": {"Vzz_1e21_V_per_m2": -13.0, "asymmetry": 0.38, "isotope": "17O", "quadrupole_coupling_size_MHz": 8.03, "highest_NQR_line_MHz": 2.35}, "O2": {"Vzz_1e21_V_per_m2": 14.6, "asymmetry": 0.52, "isotope": "17O", "quadrupole_coupling_size_MHz": 9.04, "highest_NQR_line_MHz": 2.59}, "O3": {"Vzz_1e21_V_per_m2": -12.8, "asymmetry": 0.58, "isotope": "17O", "quadrupole_coupling_size_MHz": 7.89, "highest_NQR_line_MHz": 2.24}, "O4": {"Vzz_1e21_V_per_m2": -11.9, "asymmetry": 0.55, "isotope": "17O", "quadrupole_coupling_size_MHz": 7.38, "highest_NQR_line_MHz": 2.1}, "N1": {"Vzz_1e21_V_per_m2": -6.74, "asymmetry": 0.49, "isotope": "14N", "quadrupole_coupling_size_MHz": 3.33, "highest_NQR_line_MHz": 2.91}, "N2": {"Vzz_1e21_V_per_m2": 1.99, "asymmetry": 0.76, "isotope": "14N", "quadrupole_coupling_size_MHz": 0.985, "highest_NQR_line_MHz": 0.926}, "Cl": {"Vzz_1e21_V_per_m2": 35.2, "asymmetry": 0.09, "Vzz_axis": "towards a neighbouring C", "isotope": "35Cl", "quadrupole_coupling_size_MHz": 69.5, "highest_NQR_line_MHz": 34.8}}}, "ground_state": {"method": "r²SCAN+rVV10", "program": "dft", "energy_above_hull_meV_per_atom": 249, "magnetic_order": "none"}, "notes_on_the_results": {"notes": ["By Löwdin's projections, Cl's p orbital along the axis of Vzz holds 1.26 electrons, and the two across it 1.93 each on average. These counts move charge from anions to cations, so they compare only between sites with like neighbours, and to about 0.03 electron. In our tests such counts followed large changes of a gradient, but not always those of about 10%.", "Where the asymmetry is near 1, Vzz's sign and axis say little.", "The remaining notes are on the crystal's structure and ground state.", "Its volume ends 7% smaller than in the measured structure from which it began. The calculation leaves out thermal and zero-point expansion."]}, "run_times": {"this_property": ["r²SCAN+rVV10 single point with electric field gradients (58 atoms, 80 k-points): 27 s on 16 vCPUs (AMD EPYC).", "r²SCAN+rVV10 single point (58 atoms, 80 k-points): 25 s on 16 vCPUs (AMD EPYC).", "Together these used 14 vCPU-minutes."]}}